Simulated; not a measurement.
{"property": "hyperfine couplings of a paramagnetic defect, as ESR and ENDOR would see them", "host": "germanium", "formula": "Ge", "defect": "S on a site of Ge next to a vacancy of Ge", "symbol": "S_Ge–v_Ge", "charge": -1, "spin_S": "1/2", "method": "Every coupling is calculated by DFT, and not measured, in the plane-wave PAW program VASP 6.6.1 (a patched build), with the tensors as in Szász, Hornos, Marsman and Gali (Phys. Rev. B 88, 075202). Each is under its method's name: the screened hybrid HSE06; DD-PBE0, an unscreened hybrid with a share of 1/ε∞ = 0.065 of exact exchange (with ε∞ from HSE06 in our DFT code); the meta-GGA r²SCAN; or the GGA PBEsol. With less exact exchange a trapped carrier tends to spread further. The cell has 216 sites, on the measured lattice (at 298 K, doi:10.1107/S0021889875010965), with one mean-value k-point, a cutoff of 280 eV and the PAW files Ge_GW and S_GW. The starting structure and the spin came from an earlier search over sites, shapes and spins, in r²SCAN and HSE06 in our DFT code. HSE06 relaxed it at that spin, aiming at forces under 0.05 eV/Å. Each method was then made self-consistent at that one structure and spin, from HSE06's orbitals. To show the one k-point's error, which is probably smaller in the hybrids, PBEsol was also run on a 2×2×2 Monkhorst–Pack mesh. It leaves out the frozen core's polarisation at Ge and S. No quadrupole coupling is given for Ge, as the field gradient there depends too much on the PAW file or on spin–orbit coupling. The calculation is scalar-relativistic, with no spin–orbit coupling, and so has no g shift and no orbital term. It has no vibrations either. Nuclear spins, moments and abundances are from EasySpin's table, after Stone (IAEA INDC(NDS)-0658 and 0650).", "lab_check": "For nuclei other than transition-metal guests' own, the method passed its check against 73 measured couplings of 45 centres: HSE06's median error in a coupling's size was 7%, with 65 within 30%. DD-PBE0's was 7%, r²SCAN's 10% and PBEsol's 19%. HSE06's median error in 16 measured quadrupole couplings' sizes was 8%, and 58 of 71 centres had the point group of their source's model. Signs weren't checked, and many of the measured values were read from abstracts or from others' tables. Another 8 measured centres have no finished calculation.", "known_error": "In tests in HSE06 on a few centres, the largest coupling of the atom with the most spin changed by up to 7% in a cell twice as large (5 centres, in SiC, AlN, Si₃N₄ and HfO₂), by up to 3% with a higher cutoff and finer grids (9 centres), and by under 1% when relaxed further (10). In the first two of those tests, weaker couplings changed by up to 11% and 6%. All of those were at the Γ point. For five more centres in smaller cells of InGaZnO₄, In₂O₃ and ZnO, three of them at a mean-value point, the higher cutoff and finer grids changed none by over 4%. In narrower gaps the spin reaches further, and the errors are larger: for Se⁺ in Si, in PBEsol, 512 sites on a mesh changed the nearest Si's coupling by about 20%, and a weaker one by over a factor of two. Each PAW file was tested on a few small radicals or free ions, against all-electron X2C in PySCF in the same functional, with the coupling's operator by our own code. Each isotope below has VASP's error in a for the worst test with s-like spin, and for the worst with pure p or d spin, whose a comes from polarisation alone, where there was such a test. Those errors are percentages of the all-electron HSE06 value, and a positive one lies on the side away from zero. With p or d spin, much of r²SCAN's and PBEsol's difference from HSE06 in a is this error in the core's treatment, so b and the atoms' spins compare the functionals more fairly. The field gradients weren't tested in that way. Quadrupole couplings of B, Zn, Ga, Ge and In may be somewhat off. Searching 61 defects again, with three times the random moves, found a lower state at 7 of their 183 stable charges (4%).", "definitions": "Couplings are for H = S·A·I, with the state's whole spin S, and include the sign of the isotope's magnetic moment. The isotropic part a is the contact term. The axial part b is half of the dipolar principal value of largest size, so an axial tensor has a + 2b along its axis and a − b across it. At g = 2, 28.0 MHz splits a line by 1 mT. Vzz is the electric field gradient's principal value of largest size, and η is |Vxx − Vyy|/|Vzz|. In the methods other than HSE06, b and Vzz are from the principal values whose axes lie nearest to HSE06's. An atom's spin is the net spin, in electrons, of all the space that is nearer to it than to any other atom, so a vacancy's is shared among its neighbours. The parts by angular momentum are those within its PAW sphere, which misses much of a diffuse orbital and can take in some of a neighbour's. Places are in Å from the defect's middle. They and the axes are in the Cartesian frame of the primitive cell below. A small v is a vacancy.", "notes": ["In HSE06 15% of the net spin lies on the half of the cell's atoms that are furthest from the defect and from its main spins, so its couplings probably depend on the cell's size.", "In PBEsol on the mesh a level is partly filled, or a filled one lies above an empty one, so there the state isn't a gapped ground state at this spin.", "In PBEsol the largest coupling of the atom with the most spin differs between the one k-point and the mesh by 23% of the larger, so the other methods' values may be rough too."], "structure_in_HSE06": {"in_words": "One S lies on a 4-fold site of Ge, with 3 Ge at 2.41 Å. A 4-fold site of Ge is empty, 2.59 Å from the S.", "atoms_as_element_x_y_z_spin": ["S -0.75 0.75 0.75 0.01", "Ge 1.90 0.35 -1.91 0.01", "Ge 1.90 -2.00 0.33 0.17", "Ge -0.34 -2.00 -1.90 0.17", "Ge -2.10 2.12 -0.70 0.00", "Ge 0.71 2.12 2.10 0.00", "Ge -2.10 -0.71 2.10 0.00"]}, "spin_on_all_atoms_by_element": {"HSE06": {"Ge": 0.99, "S": 0.01}, "DD-PBE0": {"Ge": 0.99, "S": 0.01}, "r²SCAN": {"Ge": 0.99, "S": 0.01}, "PBEsol": {"Ge": 0.99, "S": 0.01}, "PBEsol on the mesh": {"Ge": 0.99, "S": 0.01}}, "isotopes": {"³³S": {"I": "3/2", "γ/2π_MHz/T": 3.272, "Q_barn": -0.0678, "natural_abundance_percent": 0.76, "tests_on_radicals": {"with s-like spin": {"all_electron_a_in_HSE06_MHz": 230, "VASP's_error_percent": {"HSE06": 1, "r²SCAN": -3, "PBEsol": 3}}, "with pure p spin": {"all_electron_a_in_HSE06_MHz": 34.3, "VASP's_error_percent": {"HSE06": -1, "r²SCAN": -18, "PBEsol": 18}}, "VASP's_error_in_b_in_HSE06_percent": 0}}, "⁷³Ge": {"I": "9/2", "γ/2π_MHz/T": -1.49, "Q_barn": -0.19, "natural_abundance_percent": 7.73, "tests_on_radicals": {"with s-like spin": {"all_electron_a_in_HSE06_MHz": -209, "VASP's_error_percent": {"HSE06": 1, "r²SCAN": -2, "PBEsol": 1}}, "with pure p spin": {"all_electron_a_in_HSE06_MHz": -60.2, "VASP's_error_percent": {"HSE06": -3, "r²SCAN": -14, "PBEsol": 0}}, "VASP's_error_in_b_in_HSE06_percent": 1}}}, "about_the_shells": "No symmetry was imposed on the runs. The approximate point group has those of the crystal's operations that keep the nearby atoms within 0.07 Å (0.2 Å in a flexible network, if its bonds match), and the main spins and their couplings within 15%, in HSE06 or on a mesh if one was run. Spins and tensors are averaged over it, since the supercell and its k-point often have less symmetry than the defect. Where they split like nuclei by more than that, the group found is too low. A shell is the nuclei of one element that lie about as far from the defect's middle and whose principal values match within about 5% of the largest, by symmetry or by chance. Its values are their mean, and its place, neighbours and axis are those of one of them. Only the defect's own atoms, those with the most spin and the most strongly coupled are given, and none that lies nearly as close to the defect's image in the next cell. The values are for one frozen structure, whose spin can be gathered on fewer atoms than ESR finds. A real centre that hops or tunnels between like distortions shows their average, and one on another of the host's sites may differ.", "approximate_point_group": "Cs", "shells": [{"nucleus": "³³S", "count": 1, "role": "the defect's own", "place_Å": "-0.75 0.75 0.75", "from_the_nearest_atom_with_the_most_spin_Å": 3.84, "neighbours": "3 Ge at 2.41 Å", "spin_on_each_atom": {"HSE06": 0.005, "DD-PBE0": 0.005, "r²SCAN": 0.006, "PBEsol": 0.006, "PBEsol on the mesh": 0.005}, "spin_in_its_sphere_in_HSE06": {"p": 0.002}, "isotropic_a_MHz": {"HSE06": -0.41, "DD-PBE0": -0.13, "r²SCAN": 0.49, "PBEsol": -0.12, "PBEsol on the mesh": -0.28}, "axial_b_MHz": {"HSE06": 0.33, "DD-PBE0": 0.45, "r²SCAN": 0.38, "PBEsol": 0.55, "PBEsol on the mesh": 0.14}, "principal_values_in_HSE06_MHz": [-0.8, -0.68, 0.25], "axis_of_b_in_HSE06": "0.71 0.00 0.71", "quadrupole_coupling_eQVzz/h_MHz": {"HSE06": 24.5, "DD-PBE0": 23.8, "r²SCAN": 24.0, "PBEsol": 23.2, "PBEsol on the mesh": 22.7}, "η_in_HSE06": 0.07}, {"nucleus": "⁷³Ge", "count": 2, "role": "the one with the most spin in HSE06", "place_Å": "-0.34 -2.00 -1.90", "neighbours": "3 Ge at 2.48 to 2.53 Å", "spin_on_each_atom": {"HSE06": 0.17, "DD-PBE0": 0.137, "r²SCAN": 0.154, "PBEsol": 0.117, "PBEsol on the mesh": 0.096}, "spin_in_its_sphere_in_HSE06": {"s": 0.05, "p": 0.062}, "isotropic_a_MHz": {"HSE06": -188, "DD-PBE0": -148, "r²SCAN": -168, "PBEsol": -126, "PBEsol on the mesh": -97.5}, "axial_b_MHz": {"HSE06": -6.71, "DD-PBE0": -5.19, "r²SCAN": -6.22, "PBEsol": -4.22, "PBEsol on the mesh": -3.38}, "principal_values_in_HSE06_MHz": [-201, -182, -180], "axis_of_b_in_HSE06": "0.55 0.60 0.58"}, {"nucleus": "⁷³Ge", "count": 2, "place_Å": "3.46 -0.81 1.93", "from_the_nearest_atom_with_the_most_spin_Å": 2.53, "neighbours": "4 Ge at 2.46 to 2.53 Å", "spin_on_each_atom": {"HSE06": 0.07, "DD-PBE0": 0.061, "r²SCAN": 0.066, "PBEsol": 0.054, "PBEsol on the mesh": 0.038}, "spin_in_its_sphere_in_HSE06": {"s": 0.008, "p": 0.032, "d": 0.002}, "isotropic_a_MHz": {"HSE06": -28.7, "DD-PBE0": -23.6, "r²SCAN": -28.2, "PBEsol": -21.4, "PBEsol on the mesh": -14.9}, "axial_b_MHz": {"HSE06": -3.54, "DD-PBE0": -3.04, "r²SCAN": -3.4, "PBEsol": -2.68, "PBEsol on the mesh": -1.74}, "principal_values_in_HSE06_MHz": [-35.8, -25.6, -24.8], "axis_of_b_in_HSE06": "0.60 0.51 0.62"}, {"nucleus": "⁷³Ge", "count": 2, "place_Å": "-3.43 -2.15 -4.93", "from_the_nearest_atom_with_the_most_spin_Å": 4.33, "neighbours": "4 Ge at 2.45 to 2.49 Å", "spin_on_each_atom": {"HSE06": 0.037, "DD-PBE0": 0.034, "r²SCAN": 0.036, "PBEsol": 0.031, "PBEsol on the mesh": 0.022}, "spin_in_its_sphere_in_HSE06": {"s": 0.003, "p": 0.019, "d": 0.001}, "isotropic_a_MHz": {"HSE06": -9.32, "DD-PBE0": -7.28, "r²SCAN": -9.82, "PBEsol": -6.69, "PBEsol on the mesh": -4.98}, "axial_b_MHz": {"HSE06": -2.2, "DD-PBE0": -1.98, "r²SCAN": -2.18, "PBEsol": -1.79, "PBEsol on the mesh": -1.17}, "principal_values_in_HSE06_MHz": [-13.7, -7.28, -6.96], "axis_of_b_in_HSE06": "0.61 0.48 0.63"}, {"nucleus": "⁷³Ge", "count": 2, "place_Å": "0.86 1.97 -3.50", "from_the_nearest_atom_with_the_most_spin_Å": 4.44, "neighbours": "4 Ge at 2.45 to 2.51 Å", "spin_on_each_atom": {"HSE06": 0.014, "DD-PBE0": 0.014, "r²SCAN": 0.015, "PBEsol": 0.014, "PBEsol on the mesh": 0.021}, "spin_in_its_sphere_in_HSE06": {"s": 0.002, "p": 0.007}, "isotropic_a_MHz": {"HSE06": -7.51, "DD-PBE0": -6.71, "r²SCAN": -8.48, "PBEsol": -6.54, "PBEsol on the mesh": -6.83}, "axial_b_MHz": {"HSE06": -0.82, "DD-PBE0": -0.84, "r²SCAN": -0.9, "PBEsol": -0.83, "PBEsol on the mesh": -1.04}, "principal_values_in_HSE06_MHz": [-9.16, -6.7, -6.66], "axis_of_b_in_HSE06": "0.69 -0.41 0.60"}, {"nucleus": "⁷³Ge", "count": 2, "place_Å": "4.96 -4.97 0.64", "from_the_nearest_atom_with_the_most_spin_Å": 4.28, "neighbours": "4 Ge at 2.45 to 2.46 Å", "spin_on_each_atom": {"HSE06": 0.02, "DD-PBE0": 0.02, "r²SCAN": 0.021, "PBEsol": 0.02, "PBEsol on the mesh": 0.016}, "spin_in_its_sphere_in_HSE06": {"s": 0.002, "p": 0.011}, "isotropic_a_MHz": {"HSE06": -5.02, "DD-PBE0": -4.43, "r²SCAN": -5.45, "PBEsol": -4.42, "PBEsol on the mesh": -3.51}, "axial_b_MHz": {"HSE06": -1.26, "DD-PBE0": -1.24, "r²SCAN": -1.29, "PBEsol": -1.18, "PBEsol on the mesh": -0.88}, "principal_values_in_HSE06_MHz": [-7.54, -3.82, -3.7], "axis_of_b_in_HSE06": "0.65 -0.48 0.58"}, {"nucleus": "⁷³Ge", "count": 2, "place_Å": "2.15 -4.97 3.47", "from_the_nearest_atom_with_the_most_spin_Å": 4.33, "neighbours": "4 Ge at 2.45 to 2.46 Å", "spin_on_each_atom": {"HSE06": 0.017, "DD-PBE0": 0.016, "r²SCAN": 0.017, "PBEsol": 0.015, "PBEsol on the mesh": 0.015}, "spin_in_its_sphere_in_HSE06": {"s": 0.001, "p": 0.009}, "isotropic_a_MHz": {"HSE06": -4.05, "DD-PBE0": -3.68, "r²SCAN": -4.36, "PBEsol": -3.63, "PBEsol on the mesh": -2.83}, "axial_b_MHz": {"HSE06": -1.03, "DD-PBE0": -0.98, "r²SCAN": -1.03, "PBEsol": -0.91, "PBEsol on the mesh": -0.88}, "principal_values_in_HSE06_MHz": [-6.11, -3.05, -2.98], "axis_of_b_in_HSE06": "0.64 -0.49 0.59"}], "agreement_between_methods": {"about": "Each is against HSE06. The overlap is 1 − Σ|s − s′|/Σ(|s| + |s′|) over all atoms, and is 1 where their spins are the same. The counts and the mean are over the shells above that have a principal value of 5 MHz or more in HSE06, and the mean is of the changes' sizes, in the principal value whose axis lies nearest to that of HSE06's largest.", "DD-PBE0": {"overlap_of_the_atoms'_spins": 0.9, "shells_with_the_same_sign_of_a": "6 of 6", "same_strongest_shell": true, "mean_change_in_the_largest_principal_value_percent": 13}, "r²SCAN": {"overlap_of_the_atoms'_spins": 0.94, "shells_with_the_same_sign_of_a": "6 of 6", "same_strongest_shell": true, "mean_change_in_the_largest_principal_value_percent": 7}, "PBEsol": {"overlap_of_the_atoms'_spins": 0.84, "shells_with_the_same_sign_of_a": "6 of 6", "same_strongest_shell": true, "mean_change_in_the_largest_principal_value_percent": 19}}, "host_crystal": {"space_group": "Fd-3m", "primitive_cell_Å": ["0.0000 2.8289 -2.8289", "-2.8285 -2.8288 0.0000", "0.0000 2.8289 2.8289"], "supercell_matrix": [[3, 6, 3], [3, 0, 3], [3, 0, -3]], "nearest_image_Å": 17}, "run_times": ["a rough start in PBEsol or PBEsol+U, an HSE06 relaxation, and the couplings in HSE06 and then in the three other methods, and in PBEsol on a mesh, in VASP (215 atoms): 6,919 s on 32 vCPUs (AMD EPYC)."]}